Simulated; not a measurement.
{"formula": "Y5Pb3", "space_group": "P6_3/mcm", "property": "plasma frequency and Fermi velocity", "method": {"name": "r²SCAN", "program": "The DFT code and BoltzTraP2 26.3.1", "known_error": "In our tests on 28 metals, its plasma frequencies missed the measured ones by 13% in the median and were mostly too high, most of all in the magnets Fe and FeSn, at 1.7 and 2.6 times the measured."}, "notes": ["BoltzTraP2 interpolated the bands from 112 irreducible k-points. The sums over the Fermi surface are at 300 K, without spin–orbit coupling. The plasma frequency is Drude's, unscreened. All electrons are taken to have one mean free path λ, which isn't calculated. Correlations that make electrons heavier are left out.", "These are the figures of the magnetic order that is given, and can change much with that order."], "caution": "The crystal's structure or ground state is in some doubt; see the notes after the results.", "structure": {"cell": {"a": 9.032, "c": 6.662}, "sites": [["Y", "4d", "1/3", "2/3", 0], ["Y", "6g", 0.239, 0, 0.25], ["Pb", "6g", 0.6066, 0, 0.25]], "relaxed_in": "r²SCAN", "starting_structure": "a calculated one from the Materials Project"}, "values": {"plasma_frequency_eV": 1.57, "rms_fermi_velocity_1e5_m_per_s": 2.36, "resistivity_times_mean_free_path_1e-16_ohm_m2": 50.7, "lowest_plasma_frequency_eV": 1.45, "highest_plasma_frequency_eV": 1.79, "resistivity_times_mean_free_path_along_best_axis_1e-16_ohm_m2": 37.6, "resistivity_times_mean_free_path_along_worst_axis_1e-16_ohm_m2": 61.5, "spin_polarisation_of_current_percent": 42}, "ground_state": {"method": "r²SCAN", "program": "dft", "energy_above_hull_meV_per_atom": 0, "magnetic_order": "ferromagnetic", "kind_of_order_is_decided_in_this_method": false}, "notes_on_the_results": {"notes": ["The plasma frequency is 1.45 eV in the ab plane and 1.79 along c, with a root mean square of 1.57.", "The resistivity times λ is 61.5 × 10⁻¹⁶ Ω m² in the ab plane and 37.6 along c, with a harmonic mean of 50.7.", "The mean plasma frequency is 1.32 eV for the majority spin and 0.85 eV for the minority spin, which add in squares. In these sums the two spins have 0.24 and 0.26 states per eV and atom, with root-mean-square velocities of 2.85 and 1.77 × 10⁵ m/s. With one relaxation time, the current's spin polarisation is 42%, in favour of the majority spin.", "The remaining notes are on the crystal's structure and ground state.", "The magnetic order is undecided, since the lowest states are too close to rank with confidence. DFT often gives a metal weak moments that the real one lacks, so this one's may not be real."]}, "run_times": {"this_property": ["r²SCAN single point with band energies, 5 runs (16 atoms, 288 k-points, spin-polarised): from 44 s (bands at 20 k-points) to 2.4 min (bands at 320 k-points) on 16 vCPUs (AMD EPYC), summing to 6.8 min.", "BoltzTraP2, band interpolation and Boltzmann transport, 3 runs (16 atoms, 17 bands): from 3 s (20 irreducible k-points) to 3 s (112 irreducible k-points) on 4 vCPUs (Intel Xeon), summing to 9 s.", "Together these used 1.8 vCPU-hours."]}}